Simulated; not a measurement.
{"formula": "Ba3Ce2ZrAs6", "space_group": "C2/m", "property": "refractive index and optical absorption", "method": {"name": "r²SCAN+rVV10 by independent particles, moved to HSE06's gap, without excitons, local fields, phonons or spin–orbit coupling", "program": "dft", "known_error": "In our tests on 54 crystals with direct gaps over 1.2 eV, it missed the refractive index measured below the gap by 3% on average, while Abbe numbers were about a quarter too high, and absorption near the edge was often only half the measured."}, "notes": ["r²SCAN+rVV10 misplaces the f levels of Ce, so the transitions from or to them are unreliable.", "The onsets share the error of HSE06's gap. In our three tests on gaps that end in an empty f level, HSE06 without spin–orbit coupling lay 0 to 1.1 eV above the measured optical gap.", "The remaining notes are on the crystal's structure and ground state.", "r²SCAN leaves the 4f electron of trivalent Ce at the Fermi level, which can make an insulator a metal. A partly filled 4f shell has several states in r²SCAN, and a calculation can end in one that is up to 0.1 eV per atom above the lowest."], "caution": "The crystal's structure or ground state is in some doubt; see the notes after the results.", "values": {"refractive_index_at_long_wavelengths": 3.88, "electronic_permittivity": 15.1, "refractive_index_at_589_nm": 3.11, "refractive_index_at_589_nm_by_polarisation": {"along b": 3.06, "along a": 3.12, "perpendicular to the ab plane": 3.23}, "birefringence_at_long_wavelengths": 0.383, "birefringence_at_589_nm": 0.18, "abbe_number": null, "onset_of_direct_absorption_at_1_per_μm_eV": 1.04, "onset_above_band_gap_eV": 0.5, "onset_of_direct_absorption_at_10_per_μm_eV": 1.11, "direct_absorption_at_589_nm_per_μm": 44, "efficiency_of_an_ideal_solar_cell_0.5_μm_thick_by_direct_absorption_percent": 11.4}, "structure": {"cell": {"a": 7.414, "b": 12.838, "c": 7.799, "beta": 108.48}, "sites": [["Ba", "2a", 0, 0, 0], ["Ba", "4g", 0, 0.3321, 0], ["Ce", "4h", 0, 0.1664, 0.5], ["Zr", "2d", 0, 0.5, 0.5], ["As", "4i", 0.2472, 0, 0.7047], ["As", "8j", 0.2284, 0.3394, 0.7036]], "relaxed_in": "r²SCAN+rVV10", "starting_structure": "a calculated one from the Alexandria database"}, "ground_state": {"method": "r²SCAN+rVV10", "program": "dft", "energy_above_hull_meV_per_atom": 22, "magnetic_order": "none"}, "notes_on_the_results": {"notes": ["Every transition is moved up by 0.31 eV, which makes the least direct gap 0.96 eV, as in HSE06. The band gap in HSE06 is 0.53 eV, and without phonons nothing is absorbed between the two.", "The transition across r²SCAN+rVV10's least direct gap, at Γ, is forbidden or nearly so: its Kane energy 2|p|²/m is under 0.01 eV. The first transition at that point whose mean Kane energy is 1 eV or more lies 1.17 eV higher.", "The polarisations' onsets lie close together: their spread, from where one reaches 1 per μm to where all do, is 0.02 eV.", "Up to 8 eV, the mean ε₂, smoothed by 0.1 eV, has peaks of 19 at 1.7 eV and 8.5 at 5.6 eV.", "Light of 589 nm lies above the direct gap, so the index there is the real part of a complex one, which we haven't tested and which can change fast with the wavelength. The mean index doesn't rise from 656 nm to 486, where it is 3.10 and 2.70, so it has no Abbe number.", "Sunlight (AM1.5G) offers 65.6 mA/cm² above the band gap of 0.53 eV, of which a film 500 nm thick on a mirror, with no reflection at its front, absorbs 46.8 by direct transitions. With only the radiative loss of a perfect absorber with that gap, a film's efficiency would be 11.4%. With so indirect a gap a real film also absorbs with a phonon's help, as silicon does, and could be far more efficient.", "The remaining notes are on the crystal's structure and ground state.", "In r²SCAN+rVV10, a gap as narrow as this crystal's is often half the real one, or less.", "Its Ce comes out tetravalent, with no moment, which is doubtful in a compound without N, O, F or Cl: in our tests Ce was trivalent in all 30 such compounds that had a gap and a measured structure, though most of their formulas ask for that. So the real crystal, if it exists, may have moments on Ce, and then a narrower gap or none, whatever the method's usual error."]}, "run_times": {"this_property": ["HSE06 single point with band energies (12 atoms, 45 k-points, bands at 11 k-points): 8.8 min on 16 vCPUs (Intel Xeon).", "r²SCAN+rVV10 single point with independent-particle optics (12 atoms, 100 k-points, 185 bands, k·p interpolation between the k-points): 1.7 min on 16 vCPUs (Intel Xeon).", "r²SCAN+rVV10 single point with independent-particle optics (12 atoms, 100 k-points, 1 k-point for the optics, 64 empty bands): 32 s on 16 vCPUs (Intel Xeon).", "Together these used 3.0 vCPU-hours."]}}